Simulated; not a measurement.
{"formula": "BaAg2SiTe4", "space_group": "I222", "property": "plasma frequency and Fermi velocity", "method": {"name": "r²SCAN+rVV10", "program": "The DFT code and BoltzTraP2 26.3.1", "known_error": "In our tests on 28 metals, its plasma frequencies missed the measured ones by 13% in the median and were mostly too high, most of all in the magnets Fe and FeSn, at 1.7 and 2.6 times the measured."}, "notes": ["The remaining notes are on the crystal's structure and ground state.", "r²SCAN+rVV10 puts Cu's and Ag's filled d levels too high, so such a compound's gap is typically 0.6 to 1.1 eV too narrow, and can close."], "caution": "Some of these results are doubtful; see the notes after them.", "structure": {"cell": {"a": 7.485, "b": 7.745, "c": 8.685}, "sites": [["Ag", "4i", 0, 0, 0.3258], ["Ba", "2b", 0.5, 0, 0], ["Si", "2d", 0, 0.5, 0], ["Te", "8k", 0.1942, 0.3069, 0.8372]], "relaxed_in": "r²SCAN+rVV10", "starting_structure": "a calculated one, made by putting other elements into a structure from the Materials Project or the Crystallography Open Database and relaxing it with the learned potential PET-OMat"}, "values": {"plasma_frequency_eV": null, "rms_fermi_velocity_1e5_m_per_s": null, "resistivity_times_mean_free_path_1e-16_ohm_m2": null}, "ground_state": {"method": "r²SCAN+rVV10", "program": "dft", "energy_above_hull_meV_per_atom": 13, "magnetic_order": "none"}, "notes_on_the_results": {"notes": ["BoltzTraP2 interpolated the bands from 16601 irreducible k-points. The sums over the Fermi surface are at 300 K, without spin–orbit coupling. The plasma frequency is Drude's, unscreened. All electrons are taken to have one mean free path λ, which isn't calculated. Correlations that make electrons heavier are left out. The figures below failed a check, so they are only a guide, and aren't given as values.", "The plasma frequency is 0.33 eV along a, 0.32 along b and 0.25 along c, with a root mean square of 0.30. The root-mean-square velocity is 2.57 × 10⁵ m/s. On their own k-mesh, these sums have 0.017 states per eV and atom at the Fermi level.", "The resistivity times λ is 1400 × 10⁻¹⁶ Ω m² along a, 1400 along b and 1800 along c, with a harmonic mean of 1500. A product of over 999 isn't given as a value, since it is only rough, and the k-mesh's noise can make it far too low.", "With under 0.02 states per eV and atom at the Fermi level the sums are unsure, since the k-meshes may miss or misjudge such small pockets of carriers. The valence and conduction bands overlap by next to nothing, if at all, so the number of carriers depends strongly on the temperature."]}, "run_times": {"this_property": ["r²SCAN+rVV10 single point with band energies, 27 runs (8 atoms, 96 k-points): from 11 s (bands at 58 k-points) to 93 s (bands at 1,660 k-points) on 16 vCPUs (AMD EPYC), summing to 23 min.", "BoltzTraP2, band interpolation and Boltzmann transport, 5 runs (8 atoms, 2 bands): from 2 s (58 irreducible k-points) to 42 s (2,744 irreducible k-points) on 4 vCPUs (AMD EPYC), summing to 54 s.", "BoltzTraP2, band interpolation and Boltzmann transport, 2 runs (8 atoms, 2 bands): 3.2 min (8,000 irreducible k-points) and 21 min (16,601 irreducible k-points) on 32 vCPUs (AMD EPYC).", "Together these used 19 vCPU-hours."]}}